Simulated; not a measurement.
{"formula": "FeAuSb4", "space_group": "P2_1/c", "property": "Mössbauer parameters", "of": {"nucleus": "197Au"}, "method": {"name": "r²SCAN", "program": "dft", "known_error": "Those of linear gold(I) were 11 to 38% too small, and those of square-planar gold(III) up to 1.9 mm/s off, most of all where the measured one is near zero. These runs use the DFT code's usual PAW data, as the ground state did."}, "notes": ["The hyperfine field rests on the calculated magnetic order, leaves out its orbital and dipolar parts, which can be as large, and isn't given as a value. It has hardly been tested at this nucleus, and may be several times off.", "Spin–orbit coupling is left out, which can move the gradients at and beside Au and Sb. In our tests it moved some heavy elements' by next to nothing, and Bi's in Bi₂Se₃ by over half.", "The gradients are those of the magnetic state, whose order, uneven filling of the orbitals or slight distortion can give a site a gradient or an asymmetry that the structure's symmetry forbids.", "The line was fitted to shifts from −1.47 to +2.45 mm/s, so one outside that range may be further off.", "The remaining notes are on the crystal's structure and ground state.", "r²SCAN puts the magnetic metals Cr, Fe and Co too low in energy beside many of their compounds, so one that has been made can seem unstable, most of all where that element is among its competing phases.", "r²SCAN can give a metal moments that are too large, or that the real one lacks, and can choose the wrong order."], "caution": "The crystal's structure or ground state is in some doubt; see the notes after the results.", "values": {"sites": {"Au": {"isomer_shift_mm_per_s": null, "quadrupole_splitting_mm_per_s": 0.38, "Vzz_1e21_V_per_m2": 3.53, "asymmetry": 0.29, "Vzz_axis": "towards a neighbouring Sb", "contact_hyperfine_field_T": null}}}, "structure": {"cell": {"a": 6.525, "b": 6.528, "c": 6.516, "beta": 89.35}, "sites": [["Fe", "2a", 0, 0, 0], ["Au", "2d", 0.5, 0, 0.5], ["Sb", "4e", 0.1077, 0.1364, 0.6346], ["Sb", "4e", 0.3581, 0.6169, 0.6186]], "relaxed_in": "r²SCAN", "starting_structure": "a calculated one from the Alexandria database"}, "ground_state": {"method": "r²SCAN", "program": "dft", "energy_above_hull_meV_per_atom": 54, "magnetic_order": "antiferromagnetic"}, "notes_on_the_results": {"notes": ["The parameters are for atoms at rest. Velocities are for the γ ray of 77.3 keV. The splitting has the sign of eQVzz, for the ground level's tabulated quadrupole moment Q of +547 mb (Stone, IAEA, INDC(NDS)-0833, 2021).", "At Au the isomer shift comes out as +2.84 mm/s.", "At Au the calculation gives a contact hyperfine field of zero.", "By Löwdin's projections in the DFT code, Au's d orbitals hold 9.53 electrons, and dxy + dx²−y² − (dxz + dyz)/2 − dz² is −0.02, with z along the axis of Vzz. These counts move charge from anions to cations, so they compare only between sites with like neighbours, and to about 0.03 electron. A positive imbalance makes Vzz more positive, but uneven p orbitals, which aren't counted, often outweigh it.", "The isomer shift is against a source in Pt, from the density at the nucleus by a straight line that is fitted to the measured shifts of 12 sites. It misses those by nearly a fifth of their range, so the shift isn't given as a value.", "The remaining notes are on the crystal's structure and ground state.", "Another structure of this formula, one built by analogy with a form of FePdSb₄, in space group P2/m, lies 18 meV per atom below the crystal."]}, "run_times": {"this_property": ["r²SCAN single point with electric field gradients (24 atoms, 360 k-points, spin-polarised): 8.8 min on 16 vCPUs (Intel Xeon).", "r²SCAN single point with electric field gradients on a coarser k-mesh as a check (24 atoms, 160 k-points, spin-polarised): 4.2 min on 16 vCPUs (Intel Xeon).", "r²SCAN single point (24 atoms, 160 k-points, spin-polarised): 76 s on 16 vCPUs (AMD EPYC).", "Together these used 3.8 vCPU-hours."]}}